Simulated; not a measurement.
{"formula": "K4VF6", "space_group": "R-3c", "property": "effective masses", "method": {"name": "r²SCAN+U without spin–orbit coupling or phonons, as the bare bands' conductivity masses, averaged over each edge's carriers at 300 K", "program": "The DFT code and BoltzTraP2 26.3.1"}, "notes": ["A carrier's mass is the harmonic mean over directions.", "The distance to the next band is the least at one k-point, among the states within 0.1 eV of the edge.", "The moments are held in their order, which a real crystal may have lost at 300 K. Another order, even of nearly the same energy, can halve or double a heavy mass.", "Values are capped at 50 mₑ. A heavier mass is only rough, and the interpolation's noise can make it far too light.", "These masses can depend strongly on the U, and with the same U two codes differed by a quarter in one of our tests. Real carriers in such a crystal may hop as small polarons, which are left out.", "Coordinates of k are in the reciprocal axes of the conventional cell.", "The remaining notes are on the crystal's structure and ground state.", "In our tests on five chlorides and bromides, the gap in r²SCAN with a U was up to 1.5 eV too narrow. We have tested no fluoride, whose gap may be several eV too narrow.", "r²SCAN+U can choose the wrong magnetic order, or give one to a crystal that really has none."], "caution": "Some of these results are doubtful; see the notes after them.", "structure": {"cell": {"a": 10.059, "c": 12.583}, "sites": [["K", "6a", 0, 0, 0.25], ["K", "18e", 0.3649, 0, 0.25], ["V", "6b", 0, 0, 0], ["F", "36f", 0.0243, 0.1804, 0.4032]], "relaxed_in": "r²SCAN+U (U = 1 eV on V)", "starting_structure": "a calculated one from the Alexandria database"}, "values": {"electron_mass_mₑ": 0.6, "electron_masses_by_direction_mₑ": {"in the ab plane": 0.59, "along c": 0.61}, "electron_density_of_states_mass_mₑ": 0.59, "effective_density_of_conduction_states_at_300_K_per_cm3": 1.1e+19, "conduction_bottom_at": "Γ", "distance_to_the_next_conduction_band_of_its_spin_eV": 1.58, "hole_mass_mₑ": "over 50", "hole_masses_by_direction_mₑ": {"in the ab plane": "over 50", "along c": "over 50"}, "hole_density_of_states_mass_mₑ": 42, "effective_density_of_valence_states_at_300_K_per_cm3": 6.7e+21, "valence_top_at": "zone-boundary point k = (0, 0.5, 1)", "distance_to_the_next_valence_band_of_its_spin_eV": 0.0}, "ground_state": {"method": "r²SCAN+U", "program": "dft", "energy_above_hull_meV_per_atom": 6, "magnetic_order": "antiferromagnetic", "kind_of_order_is_decided_in_this_method": false}, "notes_on_the_results": {"notes": ["Holes, whose edge lies at the zone-boundary point k = (0, 0.5, 1): 230 mₑ in the ab plane and 220 along c, with a harmonic mean of 230. Their density-of-states mass, with all bands and valleys, is 41.6 mₑ. At the edge's own wavevector, the next band of its spin lies 0.02 eV lower. Among the states within 0.1 eV of the edge, that vertical distance falls to zero.", "The remaining notes are on the crystal's structure and ground state.", "The magnetic order is undecided, since the lowest states are too close to rank with confidence.", "The gap depends on the order: in r²SCAN+U and on the same k-points, another state, with a net moment of 3.0 μB per formula unit, has a gap that is 0.07 eV narrower."], "on_the_method": {"known_error": "We have no test on magnets or on bands as narrow as its holes', whose masses depend strongly on the functional and the U, and whose real carriers often hop as small polarons."}}, "run_times": {"this_property": ["r²SCAN+U single point with band energies, 6 runs (22 atoms, 108 k-points, spin-polarised): from 15 s (bands at 1 k-point) to 2.2 min (bands at 320 k-points) on 16 vCPUs (Intel Xeon), summing to 5.6 min.", "BoltzTraP2, band interpolation and Boltzmann transport (22 atoms, 8 bands, 158 irreducible k-points): 4 s on 4 vCPUs (AMD EPYC).", "Together these used 90 vCPU-minutes."]}}